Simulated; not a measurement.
{"material": "amorphous Al₀.₆Ti₀.₄O₁.₇ on GaN", "family": "amorphous insulators on GaN and silicon carbide", "design": {"channel": "GaN", "host": "Al", "guest": "Ti", "share": 0.4, "nitrogen": 0}, "what": "one periodic stack of amorphous Al₀.₆Ti₀.₄O₁.₇ and GaN(0001), with two interfaces", "formula": "Al26Ga120Ti17H18N120O82", "method": "Quenched from the melt with the learned potential PET-MAD, and partly relaxed in r²SCAN with the channel's inner planes held. The barriers use this stack's line-up, HSE06 edges for the channel, and dielectric-dependent PBE0 edges for the vibrating glass. The channel is two mirrored halves, whose backs are capped with hydrogen and face each other across a gap.", "check_against_measurements": {"summary": "Barriers for holes were compared with 18 photoemission values from three groups, mostly of simple oxides on GaN. A change of insulator within one group's values was 0.63 eV off, against 1.03 eV for predicting no change, but among the metal oxides alone it was hardly better than predicting no change. Barriers for electrons failed the same check (1.6 eV off, no better than no change), and oxynitrides, the interface's own dipole and the other properties are unchecked.", "properties": {"barrier for holes": {"bar": "missed, with an error in a change of 0.63 eV, where 0.5 was allowed and predicting no change gives 1.03", "least_change_taken_as_resolved": "0.65 eV"}}, "failed": {"barrier for electrons": "an error in a change of 1.63 eV, against a bar of 0.50 and 1.60 for predicting no change"}}, "known_limit": "Against 12 measured cases on GaN and SiC, ten of this method's conduction edges were within about 0.8 eV, as often high as low. MgO's was about 3 eV too low, and that of an oxide of Al and Ti 1.5 eV too high. So a change in the barrier for electrons between insulators was no better than predicting none.", "caveats": ["By our own rule, a cell is partly crystallised if its cations' strongest Bragg peak is over half a perfect crystal's. Glassy ones have 0.15 to 0.4 of it, and some lie between.", "The hybrid's gaps of these glasses can miss those of real films by about 2 eV either way. Silica's is 9.9 eV against a measured 8.9 (Afanas'ev and Stesmans, 2000), and MgO's barriers on GaN are 2.3 eV for holes and 0.1 for electrons, against a measured 1.2 and 2.8 (Supardan and colleagues, 2019)."], "why_null": "On GaN, this method put the conduction edge about 3 eV too low for MgO, and 1.5 eV too high for an oxide of Al and Ti, so it gives no barrier for electrons for insulators like those.", "against_photoemission": "This very pair wasn't compared. In the check's Al₀.₆₄Ti₀.₃₆O₁.₆₈ on GaN, the insulator's conduction edge over the channel's valence edge is 1.55 eV above one group's measured value, and the barrier for holes is 0.66 eV above one group's measured value. This design may miss by another amount.", "quench_ps": 13.8, "partly_crystallised": false, "strongest_bragg_peak_of_the_cations": 0.209, "barriers_ev": {"electrons": null, "holes": 0.893}, "r2scan_gap_at_one_k_point_ev": 2.256, "largest_force_left_ev_angstrom": 0.082, "structure_from_learned_potential": {"lattice_angstrom": [[9.567, 5.524, 0.0], [-9.567, 5.524, 0.0], [0.0, 0.0, 45.451]], "sites_fractional": [["Ga", 0.9943, 0.4877, 0.6214], ["Ga", 0.1621, 0.8296, 0.6156], ["Ga", 0.0044, 0.0011, 0.6159], ["Ga", 0.1689, 0.3408, 0.6165], ["Ga", 0.3331, 0.6691, 0.6139], ["Ga", 0.3314, 0.171, 0.6168], ["Ga", 0.4998, 0.5027, 0.6142], ["Ga", 0.6654, 0.8325, 0.6173], ["Ga", 0.4967, 0.0007, 0.6163], ["Ga", 0.6651, 0.3355, 0.6167], ["Ga", 0.8369, 0.6761, 0.6195], ["Ga", 0.8239, 0.1637, 0.6186], ["N", 0.1589, 0.6587, 0.6035], ["N", 0.3296, 0.0016, 0.6037], ["N", 0.1676, 0.1736, 0.6027], ["N", 0.3345, 0.5037, 0.6013], ["N", 0.502, 0.8361, 0.6019], ["N", 0.4992, 0.335, 0.6022], ["N", 0.6692, 0.6691, 0.6033], ["N", 0.8341, 0.0004, 0.6045], ["N", 0.6617, 0.1681, 0.6023], ["N", 0.8363, 0.5053, 0.6059], ["N", 1.0, 0.833, 0.6017], ["N", 0.9949, 0.3265, 0.6035], ["Ga", 0.1643, 0.6645, 0.5603], ["Ga", 0.333, 0.0005, 0.5602], ["Ga", 0.1669, 0.1679, 0.56], ["Ga", 0.3332, 0.4999, 0.559], ["Ga", 0.5008, 0.8339, 0.5595], ["Ga", 0.5002, 0.333, 0.5597], ["Ga", 0.6681, 0.6677, 0.5602], ["Ga", 0.8337, 0.0007, 0.5608], ["Ga", 0.6664, 0.167, 0.5599], ["Ga", 0.835, 0.5017, 0.5616], ["Ga", 0.9996, 0.8326, 0.5595], ["Ga", 0.999, 0.3326, 0.5606], ["N", 0.0, 0.5, 0.5461], ["N", 0.1667, 0.8333, 0.5461], ["N", 0.0, 0.0, 0.5461], ["N", 0.1667, 0.3333, 0.5461], ["N", 0.3333, 0.6667, 0.5461], ["N", 0.3333, 0.1667, 0.5461], ["N", 0.5, 0.5, 0.5461], ["N", 0.6667, 0.8333, 0.5461], ["N", 0.5, 0.0, 0.5461], ["N", 0.6667, 0.3333, 0.5461], ["N", 0.8333, 0.6667, 0.5461], ["N", 0.8333, 0.1667, 0.5461], ["Ga", 0.0, 0.5, 0.503], ["Ga", 0.1667, 0.8333, 0.503], ["Ga", 0.0, 0.0, 0.503], ["Ga", 0.1667, 0.3333, 0.503], ["Ga", 0.3333, 0.6667, 0.503], ["Ga", 0.3333, 0.1667, 0.503], ["Ga", 0.5, 0.5, 0.503], ["Ga", 0.6667, 0.8333, 0.503], ["Ga", 0.5, 0.0, 0.503], ["Ga", 0.6667, 0.3333, 0.503], ["Ga", 0.8333, 0.6667, 0.503], ["Ga", 0.8333, 0.1667, 0.503], ["N", 0.1667, 0.6667, 0.4889], ["N", 0.3333, 1.0, 0.4889], ["N", 0.1667, 0.1667, 0.4889], ["N", 0.3333, 0.5, 0.4889], ["N", 0.5, 0.8333, 0.4889], ["N", 0.5, 0.3333, 0.4889], ["N", 0.6667, 0.6667, 0.4889], ["N", 0.8333, 1.0, 0.4889], ["N", 0.6667, 0.1667, 0.4889], ["N", 0.8333, 0.5, 0.4889], ["N", 0.0, 0.8333, 0.4889], ["N", 1.0, 0.3333, 0.4889], ["Ga", 0.1667, 0.6667, 0.4459], ["Ga", 0.3333, 1.0, 0.4459], ["Ga", 0.1667, 0.1667, 0.4459], ["Ga", 0.3333, 0.5, 0.4459], ["Ga", 0.5, 0.8333, 0.4459], ["Ga", 0.5, 0.3333, 0.4459], ["Ga", 0.6667, 0.6667, 0.4459], ["Ga", 0.8333, 1.0, 0.4459], ["Ga", 0.6667, 0.1667, 0.4459], ["Ga", 0.8333, 0.5, 0.4459], ["Ga", 0.0, 0.8333, 0.4459], ["Ga", 1.0, 0.3333, 0.4459], ["N", 0.0, 0.5, 0.4318], ["N", 0.1667, 0.8333, 0.4318], ["N", 0.0, 0.0, 0.4318], ["N", 0.1667, 0.3333, 0.4318], ["N", 0.3333, 0.6667, 0.4318], ["N", 0.3333, 0.1667, 0.4318], ["N", 0.5, 0.5, 0.4318], ["N", 0.6667, 0.8333, 0.4318], ["N", 0.5, 0.0, 0.4318], ["N", 0.6667, 0.3333, 0.4318], ["N", 0.8333, 0.6667, 0.4318], ["N", 0.8333, 0.1667, 0.4318], ["Ga", 0.0, 0.5, 0.3887], ["Ga", 0.1667, 0.8333, 0.3887], ["Ga", 0.0, 0.0, 0.3887], ["Ga", 0.1667, 0.3333, 0.3887], ["Ga", 0.3333, 0.6667, 0.3887], ["Ga", 0.3333, 0.1667, 0.3887], ["Ga", 0.5, 0.5, 0.3887], ["Ga", 0.6667, 0.8333, 0.3887], ["Ga", 0.5, 0.0, 0.3887], ["Ga", 0.6667, 0.3333, 0.3887], ["Ga", 0.8333, 0.6667, 0.3887], ["Ga", 0.8333, 0.1667, 0.3887], ["N", 0.1667, 0.6667, 0.3747], ["N", 0.3333, 1.0, 0.3747], ["N", 0.1667, 0.1667, 0.3747], ["N", 0.3333, 0.5, 0.3747], ["N", 0.5, 0.8333, 0.3747], ["N", 0.5, 0.3333, 0.3747], ["N", 0.6667, 0.6667, 0.3747], ["N", 0.8333, 1.0, 0.3747], ["N", 0.6667, 0.1667, 0.3747], ["N", 0.8333, 0.5, 0.3747], ["N", 0.0, 0.8333, 0.3747], ["N", 1.0, 0.3333, 0.3747], ["H", 0.3333, 1.0, 0.3522], ["H", 0.1667, 0.1667, 0.3522], ["H", 0.3333, 0.5, 0.3522], ["H", 0.5, 0.8333, 0.3522], ["H", 0.6667, 0.6667, 0.3522], ["H", 0.6667, 0.1667, 0.3522], ["H", 0.8333, 0.5, 0.3522], ["H", 0.0, 0.8333, 0.3522], ["H", 1.0, 0.3333, 0.3522], ["Ga", 0.0073, 0.5025, 0.0019], ["Ga", 0.1685, 0.842, 0.9974], ["Ga", 0.999, 0.002, 0.0017], ["Ga", 0.1679, 0.3334, 0.9993], ["Ga", 0.3356, 0.6685, 0.0], ["Ga", 0.338, 0.1722, 1.0], ["Ga", 0.5025, 0.501, 0.001], ["Ga", 0.6716, 0.8328, 0.9987], ["Ga", 0.5041, 0.0037, 0.9998], ["Ga", 0.6705, 0.3335, 0.0003], ["Ga", 0.8322, 0.6649, 0.0033], ["Ga", 0.8394, 0.1665, 1.0], ["N", 0.1706, 0.6759, 0.0133], ["N", 0.3358, 0.0006, 0.0137], ["N", 0.1689, 0.1694, 0.0141], ["N", 0.3329, 0.4998, 0.0139], ["N", 0.5035, 0.8351, 0.0124], ["N", 0.5067, 0.3365, 0.0146], ["N", 0.6669, 0.6665, 0.0156], ["N", 0.833, 0.0004, 0.0151], ["N", 0.6718, 0.1674, 0.0139], ["N", 0.8377, 0.4995, 0.0149], ["N", 0.0016, 0.8349, 0.0137], ["N", 0.0028, 0.3338, 0.0145], ["Ga", 0.1677, 0.6689, 0.0567], ["Ga", 0.3334, 0.9997, 0.0566], ["Ga", 0.1675, 0.1676, 0.057], ["Ga", 0.3329, 0.4996, 0.057], ["Ga", 0.501, 0.8338, 0.0563], ["Ga", 0.5012, 0.3338, 0.0572], ["Ga", 0.6661, 0.6668, 0.0577], ["Ga", 0.8326, 0.9998, 0.0574], ["Ga", 0.6675, 0.1667, 0.057], ["Ga", 0.8335, 0.4992, 0.0576], ["Ga", 0.0014, 0.834, 0.0571], ["Ga", 0.0004, 0.3328, 0.0573], ["N", 0.0, 0.5, 0.0712], ["N", 0.1667, 0.8333, 0.0712], ["N", 0.0, 0.0, 0.0712], ["N", 0.1667, 0.3333, 0.0712], ["N", 0.3333, 0.6667, 0.0712], ["N", 0.3333, 0.1667, 0.0712], ["N", 0.5, 0.5, 0.0712], ["N", 0.6667, 0.8333, 0.0712], ["N", 0.5, 0.0, 0.0712], ["N", 0.6667, 0.3333, 0.0712], ["N", 0.8333, 0.6667, 0.0712], ["N", 0.8333, 0.1667, 0.0712], ["Ga", 0.0, 0.5, 0.1143], ["Ga", 0.1667, 0.8333, 0.1143], ["Ga", 0.0, 0.0, 0.1143], ["Ga", 0.1667, 0.3333, 0.1143], ["Ga", 0.3333, 0.6667, 0.1143], ["Ga", 0.3333, 0.1667, 0.1143], ["Ga", 0.5, 0.5, 0.1143], ["Ga", 0.6667, 0.8333, 0.1143], ["Ga", 0.5, 0.0, 0.1143], ["Ga", 0.6667, 0.3333, 0.1143], ["Ga", 0.8333, 0.6667, 0.1143], ["Ga", 0.8333, 0.1667, 0.1143], ["N", 0.1667, 0.6667, 0.1284], ["N", 0.3333, 1.0, 0.1284], ["N", 0.1667, 0.1667, 0.1284], ["N", 0.3333, 0.5, 0.1284], ["N", 0.5, 0.8333, 0.1284], ["N", 0.5, 0.3333, 0.1284], ["N", 0.6667, 0.6667, 0.1284], ["N", 0.8333, 1.0, 0.1284], ["N", 0.6667, 0.1667, 0.1284], ["N", 0.8333, 0.5, 0.1284], ["N", 0.0, 0.8333, 0.1284], ["N", 1.0, 0.3333, 0.1284], ["Ga", 0.1667, 0.6667, 0.1714], ["Ga", 0.3333, 1.0, 0.1714], ["Ga", 0.1667, 0.1667, 0.1714], ["Ga", 0.3333, 0.5, 0.1714], ["Ga", 0.5, 0.8333, 0.1714], ["Ga", 0.5, 0.3333, 0.1714], ["Ga", 0.6667, 0.6667, 0.1714], ["Ga", 0.8333, 1.0, 0.1714], ["Ga", 0.6667, 0.1667, 0.1714], ["Ga", 0.8333, 0.5, 0.1714], ["Ga", 0.0, 0.8333, 0.1714], ["Ga", 1.0, 0.3333, 0.1714], ["N", 0.0, 0.5, 0.1855], ["N", 0.1667, 0.8333, 0.1855], ["N", 0.0, 0.0, 0.1855], ["N", 0.1667, 0.3333, 0.1855], ["N", 0.3333, 0.6667, 0.1855], ["N", 0.3333, 0.1667, 0.1855], ["N", 0.5, 0.5, 0.1855], ["N", 0.6667, 0.8333, 0.1855], ["N", 0.5, 0.0, 0.1855], ["N", 0.6667, 0.3333, 0.1855], ["N", 0.8333, 0.6667, 0.1855], ["N", 0.8333, 0.1667, 0.1855], ["Ga", 0.0, 0.5, 0.2286], ["Ga", 0.1667, 0.8333, 0.2286], ["Ga", 0.0, 0.0, 0.2286], ["Ga", 0.1667, 0.3333, 0.2286], ["Ga", 0.3333, 0.6667, 0.2286], ["Ga", 0.3333, 0.1667, 0.2286], ["Ga", 0.5, 0.5, 0.2286], ["Ga", 0.6667, 0.8333, 0.2286], ["Ga", 0.5, 0.0, 0.2286], ["Ga", 0.6667, 0.3333, 0.2286], ["Ga", 0.8333, 0.6667, 0.2286], ["Ga", 0.8333, 0.1667, 0.2286], ["N", 0.1667, 0.6667, 0.2427], ["N", 0.3333, 1.0, 0.2427], ["N", 0.1667, 0.1667, 0.2427], ["N", 0.3333, 0.5, 0.2427], ["N", 0.5, 0.8333, 0.2427], ["N", 0.5, 0.3333, 0.2427], ["N", 0.6667, 0.6667, 0.2427], ["N", 0.8333, 1.0, 0.2427], ["N", 0.6667, 0.1667, 0.2427], ["N", 0.8333, 0.5, 0.2427], ["N", 0.0, 0.8333, 0.2427], ["N", 1.0, 0.3333, 0.2427], ["H", 0.3333, 1.0, 0.2651], ["H", 0.1667, 0.1667, 0.2651], ["H", 0.3333, 0.5, 0.2651], ["H", 0.5, 0.8333, 0.2651], ["H", 0.6667, 0.6667, 0.2651], ["H", 0.6667, 0.1667, 0.2651], ["H", 0.8333, 0.5, 0.2651], ["H", 0.0, 0.8333, 0.2651], ["H", 1.0, 0.3333, 0.2651], ["O", 0.1387, 0.4564, 0.7133], ["Al", 0.3105, 0.8067, 0.671], ["O", 0.4997, 0.5033, 0.9611], ["O", 0.245, 0.7215, 0.8109], ["O", 0.9915, 0.2118, 0.9011], ["Ti", 0.5622, 0.6969, 0.8403], ["Al", 0.3557, 0.5357, 0.6707], ["O", 0.013, 0.5067, 0.9605], ["O", 0.9112, 0.0179, 0.7982], ["O", 0.9893, 0.0092, 0.9614], ["Al", 0.795, 0.7046, 0.8839], ["Al", 0.2451, 0.5575, 0.8169], ["Ti", 0.9773, 0.5592, 0.879], ["O", 0.1221, 0.1016, 0.9175], ["O", 0.1904, 0.8407, 0.7608], ["Al", 0.7192, 0.8525, 0.7718], ["Al", 0.626, 0.9705, 0.6727], ["O", 0.6949, 0.6441, 0.707], ["Al", 0.2806, 0.5727, 0.8807], ["O", 0.829, 0.4661, 0.7031], ["Ti", 0.1749, 0.5067, 0.9394], ["O", 0.4959, 0.3723, 0.7083], ["O", 0.5693, 0.5387, 0.8496], ["O", 0.3329, 0.6701, 0.6548], ["O", 0.5203, 0.2472, 0.8557], ["O", 0.1598, 0.8055, 0.6566], ["O", 0.3422, 0.2163, 0.6574], ["O", 0.3158, 0.7902, 0.7079], ["O", 0.9584, 0.4038, 0.6589], ["O", 0.9493, 0.3999, 0.7657], ["Al", 0.1044, 0.1492, 0.8822], ["O", 0.8252, 0.6386, 0.9626], ["O", 0.4677, 0.9515, 0.6562], ["O", 0.7109, 0.1776, 0.9074], ["O", 0.2919, 0.9977, 0.8266], ["O", 0.3178, 0.4903, 0.9108], ["O", 0.7216, 0.3367, 0.9599], ["Ti", 0.6443, 0.4296, 0.8417], ["O", 0.8272, 0.7803, 0.7649], ["Al", 0.7661, 0.7371, 0.9412], ["Al", 0.0653, 0.9416, 0.9353], ["O", 0.9114, 0.8188, 0.9151], ["O", 0.8068, 0.572, 0.8637], ["O", 0.5747, 0.7226, 0.7491], ["Al", 0.0448, 0.8522, 0.6763], ["O", 0.3042, 0.6426, 0.9599], ["Ti", 0.3615, 0.4078, 0.7921], ["O", 0.9232, 0.6102, 0.7605], ["O", 0.1026, 0.7241, 0.863], ["O", 0.7516, 0.8013, 0.8594], ["Al", 0.7631, 0.7933, 0.6837], ["Al", 0.1694, 0.8152, 0.8307], ["O", 0.2227, 0.2052, 0.802], ["Al", 0.0671, 0.1238, 0.7802], ["Ti", 0.4283, 0.7406, 0.729], ["Ti", 0.2293, 0.9945, 0.7379], ["O", 0.419, 0.5828, 0.8113], ["O", 0.361, 0.0473, 0.9069], ["Al", 0.3006, 0.7849, 0.7748], ["O", 0.6168, 0.1911, 0.7085], ["Al", 0.5551, 0.2823, 0.734], ["O", 0.1866, 0.419, 0.7905], ["O", 0.6955, 0.8184, 0.9603], ["Al", 0.1807, 0.1349, 0.6774], ["Ti", 0.8378, 0.9705, 0.8355], ["O", 0.0472, 0.2165, 0.7504], ["Al", 0.929, 0.1089, 0.7201], ["Ti", 0.3392, 0.1767, 0.8294], ["Ti", 0.9916, 0.7954, 0.774], ["Ti", 0.1083, 0.4191, 0.7522], ["Al", 0.4148, 0.1996, 0.8885], ["O", 0.7642, 0.021, 0.752], ["O", 0.0003, 0.0412, 0.8549], ["O", 0.4268, 0.5955, 0.7055], ["Ti", 0.7916, 0.4142, 0.7737], ["O", 0.2814, 0.6372, 0.756], ["O", 0.1982, 0.3907, 0.6565], ["O", 0.0907, 0.0002, 0.7587], ["O", 0.7485, 0.1296, 0.6563], ["O", 0.7775, 0.0841, 0.8507], ["O", 0.4716, 0.9061, 0.7611], ["Al", 0.6933, 0.1705, 0.9451], ["O", 0.8967, 0.38, 0.8644], ["O", 0.0813, 0.1974, 0.6933], ["O", 0.6439, 0.338, 0.6569], ["O", 0.4091, 0.4371, 0.7558], ["O", 0.3905, 0.1395, 0.7452], ["O", 0.8953, 0.5571, 0.9128], ["O", 0.5196, 0.0442, 0.9587], ["O", 0.0219, 0.7962, 0.8115], ["O", 0.6574, 0.6388, 0.9112], ["O", 0.5842, 0.9321, 0.7095], ["O", 0.1905, 0.0049, 0.6984], ["Ti", 0.4813, 0.4897, 0.9228], ["O", 0.132, 0.3264, 0.9577], ["Al", 0.5049, 0.3587, 0.6709], ["O", 0.7548, 0.4323, 0.8109], ["Al", 0.8589, 0.5059, 0.9483], ["O", 0.984, 0.7604, 0.7099], ["O", 0.4937, 0.3496, 0.9095], ["O", 0.6696, 0.4558, 0.7493], ["O", 0.1431, 0.5679, 0.9039], ["O", 0.6615, 0.8325, 0.81], ["Al", 0.5365, 0.5489, 0.7291], ["Al", 0.0539, 0.3432, 0.6839], ["Al", 0.3611, 0.0413, 0.9443], ["O", 0.477, 0.3461, 0.8104], ["O", 0.1803, 0.8955, 0.9557], ["O", 0.4419, 0.7045, 0.8656], ["O", 0.8819, 0.235, 0.7051], ["O", 0.8586, 0.9474, 0.7023], ["O", 0.1842, 0.485, 0.8505], ["O", 0.6583, 0.2264, 0.7614], ["Al", 0.0074, 0.1615, 0.94], ["O", 0.3546, 0.1775, 0.9612], ["O", 0.0695, 0.0009, 0.6529], ["Ti", 0.8395, 0.2119, 0.8801], ["O", 0.6575, 0.8344, 0.6587], ["Ti", 0.6236, 0.0541, 0.7427], ["Ti", 0.7754, 0.3001, 0.6857], ["Ti", 0.8347, 0.6085, 0.7241], ["O", 0.4871, 0.5002, 0.6552], ["O", 0.8412, 0.1566, 0.9582], ["O", 0.8639, 0.7477, 0.6581], ["O", 0.2744, 0.2021, 0.8668]]}, "structure_after_r2scan": {"lattice_angstrom": [[9.567, 5.524, 0.0], [-9.567, 5.524, 0.0], [0.0, 0.0, 45.451]], "sites_fractional": [["Ga", 0.9923, 0.4854, 0.6216], ["Ga", 0.1608, 0.8281, 0.6158], ["Ga", 0.0029, 0.9994, 0.616], ["Ga", 0.1668, 0.3388, 0.6167], ["Ga", 0.3317, 0.6675, 0.6141], ["Ga", 0.3297, 0.1694, 0.617], ["Ga", 0.4981, 0.5012, 0.6146], ["Ga", 0.6643, 0.8306, 0.6175], ["Ga", 0.4955, 0.999, 0.6166], ["Ga", 0.6633, 0.334, 0.6169], ["Ga", 0.8357, 0.6746, 0.6197], ["Ga", 0.8225, 0.1618, 0.6189], ["N", 0.1579, 0.6576, 0.6036], ["N", 0.3285, 0.0002, 0.6038], ["N", 0.1662, 0.1719, 0.6028], ["N", 0.3327, 0.5019, 0.6014], ["N", 0.501, 0.8346, 0.6021], ["N", 0.4975, 0.3336, 0.6023], ["N", 0.6678, 0.6672, 0.6035], ["N", 0.8327, 0.9988, 0.6045], ["N", 0.6605, 0.1668, 0.6026], ["N", 0.8347, 0.5037, 0.606], ["N", 0.999, 0.8318, 0.6018], ["N", 0.9933, 0.325, 0.6035], ["Ga", 0.1641, 0.6643, 0.5605], ["Ga", 0.3329, 0.0004, 0.5604], ["Ga", 0.1668, 0.1679, 0.5601], ["Ga", 0.333, 0.4998, 0.5592], ["Ga", 0.5009, 0.8339, 0.5597], ["Ga", 0.4999, 0.333, 0.5598], ["Ga", 0.6679, 0.6674, 0.5603], ["Ga", 0.8335, 0.0006, 0.5609], ["Ga", 0.6661, 0.1669, 0.5601], ["Ga", 0.8348, 0.5016, 0.5617], ["Ga", 0.9994, 0.8326, 0.5597], ["Ga", 0.9988, 0.3323, 0.5607], ["N", 0.0, 0.5, 0.5461], ["N", 0.1667, 0.8333, 0.5461], ["N", 0.0, 0.0, 0.5461], ["N", 0.1667, 0.3333, 0.5461], ["N", 0.3333, 0.6667, 0.5461], ["N", 0.3333, 0.1667, 0.5461], ["N", 0.5, 0.5, 0.5461], ["N", 0.6667, 0.8333, 0.5461], ["N", 0.5, 0.0, 0.5461], ["N", 0.6667, 0.3333, 0.5461], ["N", 0.8333, 0.6667, 0.5461], ["N", 0.8333, 0.1667, 0.5461], ["Ga", 0.0, 0.5, 0.503], ["Ga", 0.1667, 0.8333, 0.503], ["Ga", 0.0, 0.0, 0.503], ["Ga", 0.1667, 0.3333, 0.503], ["Ga", 0.3333, 0.6667, 0.503], ["Ga", 0.3333, 0.1667, 0.503], ["Ga", 0.5, 0.5, 0.503], ["Ga", 0.6667, 0.8333, 0.503], ["Ga", 0.5, 0.0, 0.503], ["Ga", 0.6667, 0.3333, 0.503], ["Ga", 0.8333, 0.6667, 0.503], ["Ga", 0.8333, 0.1667, 0.503], ["N", 0.1667, 0.6667, 0.4889], ["N", 0.3333, 1.0, 0.4889], ["N", 0.1667, 0.1667, 0.4889], ["N", 0.3333, 0.5, 0.4889], ["N", 0.5, 0.8333, 0.4889], ["N", 0.5, 0.3333, 0.4889], ["N", 0.6667, 0.6667, 0.4889], ["N", 0.8333, 1.0, 0.4889], ["N", 0.6667, 0.1667, 0.4889], ["N", 0.8333, 0.5, 0.4889], ["N", 0.0, 0.8333, 0.4889], ["N", 1.0, 0.3333, 0.4889], ["Ga", 0.1667, 0.6667, 0.4459], ["Ga", 0.3333, 1.0, 0.4459], ["Ga", 0.1667, 0.1667, 0.4459], ["Ga", 0.3333, 0.5, 0.4459], ["Ga", 0.5, 0.8333, 0.4459], ["Ga", 0.5, 0.3333, 0.4459], ["Ga", 0.6667, 0.6667, 0.4459], ["Ga", 0.8333, 1.0, 0.4459], ["Ga", 0.6667, 0.1667, 0.4459], ["Ga", 0.8333, 0.5, 0.4459], ["Ga", 0.0, 0.8333, 0.4459], ["Ga", 1.0, 0.3333, 0.4459], ["N", 0.0, 0.5, 0.4318], ["N", 0.1667, 0.8333, 0.4318], ["N", 0.0, 0.0, 0.4318], ["N", 0.1667, 0.3333, 0.4318], ["N", 0.3333, 0.6667, 0.4318], ["N", 0.3333, 0.1667, 0.4318], ["N", 0.5, 0.5, 0.4318], ["N", 0.6667, 0.8333, 0.4318], ["N", 0.5, 0.0, 0.4318], ["N", 0.6667, 0.3333, 0.4318], ["N", 0.8333, 0.6667, 0.4318], ["N", 0.8333, 0.1667, 0.4318], ["Ga", 0.0, 0.5, 0.3887], ["Ga", 0.1667, 0.8333, 0.3887], ["Ga", 0.0, 0.0, 0.3887], ["Ga", 0.1667, 0.3333, 0.3887], ["Ga", 0.3333, 0.6667, 0.3887], ["Ga", 0.3333, 0.1667, 0.3887], ["Ga", 0.5, 0.5, 0.3887], ["Ga", 0.6667, 0.8333, 0.3887], ["Ga", 0.5, 0.0, 0.3887], ["Ga", 0.6667, 0.3333, 0.3887], ["Ga", 0.8333, 0.6667, 0.3887], ["Ga", 0.8333, 0.1667, 0.3887], ["N", 0.1667, 0.6667, 0.3747], ["N", 0.3333, 1.0, 0.3747], ["N", 0.1667, 0.1667, 0.3747], ["N", 0.3333, 0.5, 0.3747], ["N", 0.5, 0.8333, 0.3747], ["N", 0.5, 0.3333, 0.3747], ["N", 0.6667, 0.6667, 0.3747], ["N", 0.8333, 1.0, 0.3747], ["N", 0.6667, 0.1667, 0.3747], ["N", 0.8333, 0.5, 0.3747], ["N", 0.0, 0.8333, 0.3747], ["N", 1.0, 0.3333, 0.3747], ["H", 0.3333, 1.0, 0.3522], ["H", 0.1667, 0.1667, 0.3522], ["H", 0.3333, 0.5, 0.3522], ["H", 0.5, 0.8333, 0.3522], ["H", 0.6667, 0.6667, 0.3522], ["H", 0.6667, 0.1667, 0.3522], ["H", 0.8333, 0.5, 0.3522], ["H", 0.0, 0.8333, 0.3522], ["H", 1.0, 0.3333, 0.3522], ["Ga", 0.0065, 0.5016, 0.0018], ["Ga", 0.1683, 0.8413, 0.9974], ["Ga", 0.9991, 0.0015, 0.0017], ["Ga", 0.1674, 0.3327, 0.9992], ["Ga", 0.3348, 0.6672, 0.0001], ["Ga", 0.3384, 0.171, 0.9999], ["Ga", 0.5019, 0.5003, 0.0007], ["Ga", 0.6722, 0.832, 0.9987], ["Ga", 0.5036, 0.0022, 0.9999], ["Ga", 0.67, 0.3323, 0.0004], ["Ga", 0.8315, 0.6635, 0.0031], ["Ga", 0.8389, 0.1657, 1.0], ["N", 0.17, 0.6748, 0.0134], ["N", 0.3357, 0.9994, 0.0139], ["N", 0.1694, 0.169, 0.0141], ["N", 0.3325, 0.4989, 0.0139], ["N", 0.5036, 0.834, 0.0124], ["N", 0.5067, 0.3362, 0.0145], ["N", 0.6666, 0.6653, 0.0155], ["N", 0.8333, 0.0, 0.0152], ["N", 0.6712, 0.1662, 0.014], ["N", 0.8372, 0.4984, 0.0149], ["N", 0.0012, 0.8339, 0.0136], ["N", 0.0027, 0.3333, 0.0145], ["Ga", 0.1675, 0.6689, 0.0566], ["Ga", 0.3334, 0.9995, 0.0566], ["Ga", 0.1675, 0.1678, 0.0569], ["Ga", 0.3328, 0.4993, 0.0569], ["Ga", 0.501, 0.8337, 0.0562], ["Ga", 0.5011, 0.3339, 0.0571], ["Ga", 0.6661, 0.6667, 0.0576], ["Ga", 0.8327, 0.9998, 0.0573], ["Ga", 0.6674, 0.1666, 0.057], ["Ga", 0.8335, 0.4992, 0.0576], ["Ga", 0.0011, 0.8338, 0.057], ["Ga", 0.0003, 0.3327, 0.0572], ["N", 0.0, 0.5, 0.0712], ["N", 0.1667, 0.8333, 0.0712], ["N", 0.0, 0.0, 0.0712], ["N", 0.1667, 0.3333, 0.0712], ["N", 0.3333, 0.6667, 0.0712], ["N", 0.3333, 0.1667, 0.0712], ["N", 0.5, 0.5, 0.0712], ["N", 0.6667, 0.8333, 0.0712], ["N", 0.5, 0.0, 0.0712], ["N", 0.6667, 0.3333, 0.0712], ["N", 0.8333, 0.6667, 0.0712], ["N", 0.8333, 0.1667, 0.0712], ["Ga", 0.0, 0.5, 0.1143], ["Ga", 0.1667, 0.8333, 0.1143], ["Ga", 0.0, 0.0, 0.1143], ["Ga", 0.1667, 0.3333, 0.1143], ["Ga", 0.3333, 0.6667, 0.1143], ["Ga", 0.3333, 0.1667, 0.1143], ["Ga", 0.5, 0.5, 0.1143], ["Ga", 0.6667, 0.8333, 0.1143], ["Ga", 0.5, 0.0, 0.1143], ["Ga", 0.6667, 0.3333, 0.1143], ["Ga", 0.8333, 0.6667, 0.1143], ["Ga", 0.8333, 0.1667, 0.1143], ["N", 0.1667, 0.6667, 0.1284], ["N", 0.3333, 1.0, 0.1284], ["N", 0.1667, 0.1667, 0.1284], ["N", 0.3333, 0.5, 0.1284], ["N", 0.5, 0.8333, 0.1284], ["N", 0.5, 0.3333, 0.1284], ["N", 0.6667, 0.6667, 0.1284], ["N", 0.8333, 1.0, 0.1284], ["N", 0.6667, 0.1667, 0.1284], ["N", 0.8333, 0.5, 0.1284], ["N", 0.0, 0.8333, 0.1284], ["N", 1.0, 0.3333, 0.1284], ["Ga", 0.1667, 0.6667, 0.1714], ["Ga", 0.3333, 1.0, 0.1714], ["Ga", 0.1667, 0.1667, 0.1714], ["Ga", 0.3333, 0.5, 0.1714], ["Ga", 0.5, 0.8333, 0.1714], ["Ga", 0.5, 0.3333, 0.1714], ["Ga", 0.6667, 0.6667, 0.1714], ["Ga", 0.8333, 1.0, 0.1714], ["Ga", 0.6667, 0.1667, 0.1714], ["Ga", 0.8333, 0.5, 0.1714], ["Ga", 0.0, 0.8333, 0.1714], ["Ga", 1.0, 0.3333, 0.1714], ["N", 0.0, 0.5, 0.1855], ["N", 0.1667, 0.8333, 0.1855], ["N", 0.0, 0.0, 0.1855], ["N", 0.1667, 0.3333, 0.1855], ["N", 0.3333, 0.6667, 0.1855], ["N", 0.3333, 0.1667, 0.1855], ["N", 0.5, 0.5, 0.1855], ["N", 0.6667, 0.8333, 0.1855], ["N", 0.5, 0.0, 0.1855], ["N", 0.6667, 0.3333, 0.1855], ["N", 0.8333, 0.6667, 0.1855], ["N", 0.8333, 0.1667, 0.1855], ["Ga", 0.0, 0.5, 0.2286], ["Ga", 0.1667, 0.8333, 0.2286], ["Ga", 0.0, 0.0, 0.2286], ["Ga", 0.1667, 0.3333, 0.2286], ["Ga", 0.3333, 0.6667, 0.2286], ["Ga", 0.3333, 0.1667, 0.2286], ["Ga", 0.5, 0.5, 0.2286], ["Ga", 0.6667, 0.8333, 0.2286], ["Ga", 0.5, 0.0, 0.2286], ["Ga", 0.6667, 0.3333, 0.2286], ["Ga", 0.8333, 0.6667, 0.2286], ["Ga", 0.8333, 0.1667, 0.2286], ["N", 0.1667, 0.6667, 0.2427], ["N", 0.3333, 1.0, 0.2427], ["N", 0.1667, 0.1667, 0.2427], ["N", 0.3333, 0.5, 0.2427], ["N", 0.5, 0.8333, 0.2427], ["N", 0.5, 0.3333, 0.2427], ["N", 0.6667, 0.6667, 0.2427], ["N", 0.8333, 1.0, 0.2427], ["N", 0.6667, 0.1667, 0.2427], ["N", 0.8333, 0.5, 0.2427], ["N", 0.0, 0.8333, 0.2427], ["N", 1.0, 0.3333, 0.2427], ["H", 0.3333, 1.0, 0.2651], ["H", 0.1667, 0.1667, 0.2651], ["H", 0.3333, 0.5, 0.2651], ["H", 0.5, 0.8333, 0.2651], ["H", 0.6667, 0.6667, 0.2651], ["H", 0.6667, 0.1667, 0.2651], ["H", 0.8333, 0.5, 0.2651], ["H", 0.0, 0.8333, 0.2651], ["H", 1.0, 0.3333, 0.2651], ["O", 0.1375, 0.4552, 0.7131], ["Al", 0.3077, 0.8034, 0.6712], ["O", 0.4977, 0.5052, 0.9609], ["O", 0.2427, 0.7254, 0.8105], ["O", 0.9909, 0.2124, 0.9013], ["Ti", 0.5615, 0.6977, 0.841], ["Al", 0.3505, 0.5314, 0.6712], ["O", 0.0105, 0.505, 0.9605], ["O", 0.9124, 0.0286, 0.7994], ["O", 0.9911, 0.0104, 0.9615], ["Al", 0.7938, 0.704, 0.8836], ["Al", 0.243, 0.5619, 0.8168], ["Ti", 0.9759, 0.5591, 0.8783], ["O", 0.1222, 0.1012, 0.9176], ["O", 0.1861, 0.8407, 0.7602], ["Al", 0.7114, 0.8494, 0.7718], ["Al", 0.6229, 0.9653, 0.6729], ["O", 0.6921, 0.6408, 0.7071], ["Al", 0.2799, 0.5784, 0.881], ["O", 0.8269, 0.4611, 0.7034], ["Ti", 0.173, 0.5076, 0.9394], ["O", 0.4913, 0.3685, 0.7085], ["O", 0.5667, 0.5384, 0.8506], ["O", 0.3287, 0.6659, 0.655], ["O", 0.5194, 0.2495, 0.8561], ["O", 0.1579, 0.8043, 0.6568], ["O", 0.3384, 0.2132, 0.6575], ["O", 0.3116, 0.7858, 0.708], ["O", 0.9541, 0.3993, 0.659], ["O", 0.9472, 0.4, 0.7653], ["Al", 0.1021, 0.1479, 0.8824], ["O", 0.8219, 0.634, 0.9625], ["O", 0.4649, 0.9471, 0.6563], ["O", 0.7097, 0.1783, 0.9075], ["O", 0.2888, 0.0004, 0.8267], ["O", 0.3143, 0.4915, 0.9107], ["O", 0.7199, 0.3333, 0.9601], ["Ti", 0.6415, 0.4298, 0.8414], ["O", 0.8254, 0.785, 0.7657], ["Al", 0.7645, 0.7339, 0.9409], ["Al", 0.0643, 0.9409, 0.9353], ["O", 0.911, 0.8161, 0.9152], ["O", 0.806, 0.5724, 0.8631], ["O", 0.5702, 0.7191, 0.7492], ["Al", 0.0434, 0.8513, 0.6767], ["O", 0.3023, 0.6421, 0.9602], ["Ti", 0.3589, 0.4104, 0.7924], ["O", 0.9176, 0.609, 0.7603], ["O", 0.1002, 0.7279, 0.8631], ["O", 0.7487, 0.8005, 0.8597], ["Al", 0.7616, 0.7904, 0.6839], ["Al", 0.1666, 0.8177, 0.8305], ["O", 0.2203, 0.2095, 0.8026], ["Al", 0.0658, 0.1269, 0.7807], ["Ti", 0.4254, 0.738, 0.729], ["Ti", 0.2261, 0.9971, 0.7383], ["O", 0.4149, 0.5826, 0.8121], ["O", 0.3618, 0.0474, 0.9066], ["Al", 0.2971, 0.7865, 0.7743], ["O", 0.6117, 0.1877, 0.7084], ["Al", 0.5516, 0.2795, 0.7341], ["O", 0.1824, 0.4208, 0.7909], ["O", 0.6981, 0.818, 0.9604], ["Al", 0.1765, 0.133, 0.6776], ["Ti", 0.8364, 0.9717, 0.8358], ["O", 0.0441, 0.217, 0.7507], ["Al", 0.9252, 0.1055, 0.7206], ["Ti", 0.337, 0.1793, 0.8295], ["Ti", 0.9876, 0.7955, 0.7738], ["Ti", 0.1064, 0.4184, 0.7523], ["Al", 0.4128, 0.2001, 0.8886], ["O", 0.7613, 0.019, 0.7523], ["O", 0.9965, 0.0351, 0.8561], ["O", 0.4243, 0.5925, 0.7056], ["Ti", 0.7882, 0.4125, 0.7735], ["O", 0.2797, 0.6382, 0.7563], ["O", 0.194, 0.3861, 0.6569], ["O", 0.0882, 0.0026, 0.7593], ["O", 0.7452, 0.1244, 0.6565], ["O", 0.7737, 0.0824, 0.8513], ["O", 0.4688, 0.9059, 0.761], ["Al", 0.6918, 0.1675, 0.945], ["O", 0.896, 0.3791, 0.8643], ["O", 0.0769, 0.1943, 0.6939], ["O", 0.6401, 0.3353, 0.6572], ["O", 0.4041, 0.4366, 0.7559], ["O", 0.3877, 0.1405, 0.7464], ["O", 0.8891, 0.5476, 0.9122], ["O", 0.5185, 0.0397, 0.9587], ["O", 0.019, 0.798, 0.8113], ["O", 0.6568, 0.6373, 0.911], ["O", 0.5814, 0.9288, 0.7096], ["O", 0.1878, 0.0045, 0.6987], ["Ti", 0.4787, 0.4915, 0.9225], ["O", 0.1306, 0.3264, 0.9578], ["Al", 0.5007, 0.3552, 0.6711], ["O", 0.7533, 0.4304, 0.8107], ["Al", 0.8557, 0.5017, 0.9478], ["O", 0.9805, 0.7599, 0.7102], ["O", 0.4881, 0.3483, 0.9101], ["O", 0.6649, 0.4538, 0.7492], ["O", 0.143, 0.5736, 0.9044], ["O", 0.6595, 0.8317, 0.8101], ["Al", 0.5331, 0.5453, 0.7291], ["Al", 0.0496, 0.3399, 0.6843], ["Al", 0.3614, 0.0389, 0.9439], ["O", 0.4752, 0.3495, 0.8105], ["O", 0.1799, 0.8955, 0.9557], ["O", 0.4436, 0.7071, 0.8668], ["O", 0.8767, 0.231, 0.7055], ["O", 0.8561, 0.9443, 0.7026], ["O", 0.1806, 0.4961, 0.8508], ["O", 0.6558, 0.2243, 0.7612], ["Al", 0.0073, 0.1613, 0.9399], ["O", 0.3585, 0.1755, 0.9614], ["O", 0.0651, 0.9991, 0.6533], ["Ti", 0.8379, 0.2111, 0.8801], ["O", 0.6551, 0.8302, 0.6589], ["Ti", 0.6217, 0.053, 0.7426], ["Ti", 0.7705, 0.2954, 0.6856], ["Ti", 0.8323, 0.6047, 0.7237], ["O", 0.4825, 0.4966, 0.6555], ["O", 0.8399, 0.1548, 0.9584], ["O", 0.8624, 0.7445, 0.6584], ["O", 0.2727, 0.2042, 0.8669]]}, "definitions": "The barrier for holes is the channel's valence edge less the insulator's, and that for electrons is the insulator's conduction edge less the channel's. By our own rule, the glass's valence edge passes over one filled level for every 20 anions, which in oxides usually puts it 0.2 to 0.7 eV under the highest, and with nitrogen can put it further. Its conduction edge passes over up to as many empty levels that are spread over fewer than ten atoms.", "run_times": ["r²SCAN and HSE06 on the channel's crystal (4 atoms): 11 s on 16 vCPUs (Intel Xeon).", "melt, quench and vibrations of the glass with PET-MAD, 6 runs (116 atoms): 2,642 to 3,675 s each on 4 vCPUs (AMD EPYC).", "r²SCAN relaxation of the glass in the DFT code, 6 runs (116 atoms): 158 to 396 s each on 16 vCPUs (AMD EPYC, Intel Xeon).", "levels of the glass in the DFT code, once with HSE06 and twice with dielectric-dependent PBE0, 6 runs (116 atoms): 231 to 496 s each on 16 vCPUs (AMD EPYC, Intel Xeon).", "melt and quench of the insulator on the channel with PET-MAD, 10 runs (293 atoms): 660 to 1,867 s each on 16 vCPUs (AMD EPYC, Intel Xeon).", "r²SCAN relaxation of the stack in the DFT code, 10 runs (383 atoms): 359 to 759 s each on 16 vCPUs (AMD EPYC, Intel Xeon)."]}